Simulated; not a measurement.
{"formula": "Sr3CaTi4O12", "space_group": "C2", "property": "Seebeck coefficient against doping and temperature", "of": {"carriers": "holes"}, "method": {"name": "Boltzmann equation at a constant relaxation time, on r²SCAN's bands with spin–orbit coupling", "program": "The DFT code and BoltzTraP2 26.3.1", "known_error": "In our only tests with gaps over 1 eV in r²SCAN, on three oxides and TiCoSb, whose gaps reach 2.2 eV, it fell short of all 14 measured coefficients, typically by a third. Our checks add no k-points between the lines that a note describes, so a value can occasionally be off by several times what they show, above all where many bands cross near an edge, as in a supercell."}, "notes": ["Each mass is that of one parabolic band with as many holes and the same conductivity or Seebeck coefficient.", "The values without an axis are for grains of all orientations side by side. In so low a symmetry the axes are the conductivity's principal ones, which are found anew at each doping and temperature.", "While one sign of carrier conducts, the coefficient depends on how the relaxation time changes with energy, and not on its length. The second set of values has scattering in proportion to the density of states, which in doped crystals missed measurements by more, nearly always falling short, and sometimes had the wrong sign.", "Doping only moves the Fermi level in the static crystal's bands, which is crude at 10²¹ per cm³. Phonon drag and polarons are left out, and whether the crystal can be so doped or so heated isn't calculated.", "The remaining notes are on the crystal's structure and ground state.", "The gap in r²SCAN is typically 20 to 30% too narrow, by our tests."], "caution": "Some of these results are doubtful; see the notes after them.", "structure": {"cell": {"a": 9.505, "b": 5.522, "c": 9.495, "beta": 109.28}, "sites": [["Sr", "2a", 0, 0, 0], ["Sr", "4c", 0.2499, 1.0025, 0.7498], ["Ca", "2b", 0, 0.4925, 0.5], ["Ti", "4c", 0.1251, 0.4971, 0.873], ["Ti", "4c", 0.1259, 0.9956, 0.3763], ["O", "2a", 0, 0.4681, 0], ["O", "2b", 0, 0.9411, 0.5], ["O", "4c", 0.0133, 0.2571, 0.7363], ["O", "4c", 0.0134, 0.7553, 0.2415], ["O", "4c", 0.2271, 0.2718, 0.5088], ["O", "4c", 0.2398, 0.761, 0.0085], ["O", "4c", 0.25, 0.5491, 0.7489]], "relaxed_in": "r²SCAN", "starting_structure": "a calculated one from the Materials Project"}, "values": {"net_doping_per_cm3": [1e+18, 1e+19, 1e+20, 1e+21], "seebeck_coefficient_microvolt_per_K": {"300 K": [733, 534, 338, 156], "600 K": [810, 612, 414, 219], "900 K": [850, 652, 453, 257]}, "seebeck_coefficient_with_scattering_by_density_of_states_microvolt_per_K": {"300 K": [672, 474, 280, 117], "600 K": [775, 577, 380, 193], "900 K": [825, 626, 428, 235]}, "seebeck_coefficient_by_axis_microvolt_per_K": {"best conducting": {"300 K": [719, 521, 325, 146], "600 K": [802, 604, 406, 212], "900 K": [844, 646, 448, 252]}, "second": {"300 K": [722, 523, 327, 145], "600 K": [800, 602, 404, 210], "900 K": [843, 645, 447, 251]}, "third": {"300 K": [807, 609, 408, 198], "600 K": [844, 646, 447, 244], "900 K": [870, 671, 473, 272]}}, "conductivity_over_relaxation_time_1e18_per_ohm_m_s": {"300 K": [0.014, 0.14, 1.4, 13], "600 K": [0.012, 0.12, 1.2, 11], "900 K": [0.011, 0.11, 1.1, 10]}, "conductivity_over_relaxation_time_by_axis_1e18_per_ohm_m_s": {"best conducting": {"300 K": [0.018, 0.18, 1.8, 16], "600 K": [0.014, 0.14, 1.4, 13], "900 K": [0.012, 0.12, 1.2, 12]}, "second": {"300 K": [0.018, 0.18, 1.8, 16], "600 K": [0.014, 0.14, 1.4, 13], "900 K": [0.012, 0.12, 1.2, 11]}, "third": {"300 K": [0.0059, 0.059, 0.61, 7.6], "600 K": [0.0076, 0.077, 0.77, 8.0], "900 K": [0.0077, 0.077, 0.77, 7.7]}}, "fermi_level_below_the_valence_band_top_eV": {"300 K": [-0.15, -0.09, -0.03, 0.04], "600 K": [-0.37, -0.25, -0.13, 0.0], "900 K": [-0.6, -0.42, -0.24, -0.05]}, "conductivity_mass_in_electron_masses": {"300 K": [2.0, 2.0, 2.0, 2.2], "600 K": [2.4, 2.4, 2.4, 2.5], "900 K": [2.7, 2.7, 2.7, 2.7]}, "seebeck_mass_in_electron_masses": {"300 K": [6.4, 6.4, 6.4, 6.4], "600 K": [5.8, 5.8, 5.8, 5.7], "900 K": [5.3, 5.3, 5.3, 5.2]}, "highest_power_factor_over_relaxation_time_1e10_W_per_m_K2_s": {"300 K": 32, "600 K": 55, "900 K": 68}, "doping_at_that_power_factor_per_cm3": {"300 K": 1e+21, "600 K": 1e+21, "900 K": 1e+21}, "seebeck_coefficient_at_that_power_factor_microvolt_per_K": {"300 K": 156, "600 K": 219, "900 K": 257}, "gap_of_these_bands_eV": 2.52}, "ground_state": {"method": "r²SCAN", "program": "dft", "energy_above_hull_meV_per_atom": 10, "magnetic_order": "none"}, "notes_on_the_results": {"notes": ["The bands have a gap of 2.52 eV, against a gap of 2.52 eV without spin–orbit coupling.", "Within 0.3 eV of their top, the valence bands have maxima at the zone-boundary point k = (1, 0, 0) (one valley), at the zone-boundary point k = (0.5, 0.5, −0.5) (2 valleys, 0.03 eV lower), at Γ (one valley, 0.09 eV lower), at Γ (one valley, 0.12 eV lower) and further off at other points. Here k is in the reciprocal axes of the conventional cell. Valleys with a barrier of under 15 meV between them count as one. Where two bands cross, the interpolation can make the crossing look like a valley.", "The sums count the calculated bands' states within 1.2 eV of the band edges, with BoltzTraP2's limit on the Fermi function's argument (fd._FD_XMAX) set to 60. For the second set, our script finds the mean squared velocity at each energy in bins of 0.005 meV, on up to eight randomly shifted k-meshes.", "BoltzTraP2 interpolated the bands from 1,090 k-points that symmetry leaves distinct, and misses further points near the edges by about 1 meV. The crystal's lattice planes lie up to 9.0 Å apart, so each k-point near a band edge was put on a line of 12 across the zone, at right angles to those planes. As a check, the sums were repeated with lines of half as many, and with a Fourier series that is smoother from one line to the next, each time with other random shifts. That changes the given tables of Seebeck coefficients and conductivities by 3% or less, with a coefficient's size taken as at least 86 μV/K and at most 500.", "The highest power factor is sought among the dopings of 10¹⁷ to 10²¹ per cm³ that give the coefficient the carriers' own sign, and leave the Fermi level within 0.5 eV of the gap. At 300, 600 and 900 K it is still rising at one of those limits."]}, "run_times": {"this_property": ["r²SCAN+SOC single point with band energies, 4 runs (20 atoms, 48 k-points): from 62 s (bands at 57 k-points) to 3.0 min (bands at 145 k-points) on 16 vCPUs (Intel Xeon), summing to 7.2 min.", "r²SCAN+SOC single point with band energies, 3 runs (20 atoms, 48 k-points, bands at 239 k-points): 3.7 to 8.6 min each on 16 vCPUs (Intel Xeon), summing to 18 min.", "BoltzTraP2, band interpolation and Boltzmann transport, 3 runs (20 atoms, 40 bands): from 36 s to 73 s (both of those: 1,090 irreducible k-points) on 4 vCPUs, summing to 2.9 min.", "BoltzTraP2, band interpolation and search for valleys (20 atoms, 40 bands, 379 irreducible k-points): 7 s on 4 vCPUs (AMD EPYC).", "Together these used 6.8 vCPU-hours."]}}